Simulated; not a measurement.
{"title": "Si₂H₆(g) → SiH₃* + SiH₃*, at the two atoms of one dimer (bare Si and bare Si) on otherwise H-covered Si₀.₇₅Ge₀.₂₅(001)-2×1", "sort": "dissociative adsorption", "process": "epitaxy on Si₀.₇₅Ge₀.₂₅ from the vapour, or its doping, pretreatment or contamination", "equation": "Si₂H₆(g) → SiH₃* + SiH₃*", "surface": "H-covered Si₀.₇₅Ge₀.₂₅(001)-2×1: rows of dimers, eight to a cell. Each dangling bond bears H, except at the reacting site. The site is the two atoms of one dimer (Si and Si), which are bare. What it costs to uncover a site isn't counted. In the equation, * marks a group on the surface.", "molecules": ["disilane"], "series": [{"series": "dissociative adsorption, as the crystal changes (reaction: Si₂H₆(g) → SiH₃* + SiH₃*; face: (001)-2×1; cover of the other sites: H; site: the two atoms of one dimer)", "what_changes": "the crystal", "here": "Si₀.₇₅Ge₀.₂₅, at the two atoms of one dimer (bare Si and bare Si)"}, {"series": "dissociative adsorption, as the strain changes (reaction: Si₂H₆(g) → SiH₃* + SiH₃*; crystal: Si₀.₇₅Ge₀.₂₅; face: (001)-2×1; cover of the other sites: H; at the two atoms of one dimer (bare Si and bare Si))", "what_changes": "the strain", "here": "none"}, {"series": "dissociative adsorption, as the reaction changes (crystal: Si₀.₇₅Ge₀.₂₅; face: (001)-2×1; cover of the other sites: H; at the two atoms of one dimer (bare Si and bare Si))", "what_changes": "the reaction", "here": "Si₂H₆(g) → SiH₃* + SiH₃*"}], "method": {"slab": "The slab has 7 atomic layers, and was built at the weighted mean of the r²SCAN+rVV10 lattice constants of Si and Ge. Its atoms are in one fixed random arrangement, apart from the site's, and other arrangements would give other values. Its lowest two layers are held, as is the underside's ending of H. The top's reconstruction and cover were chosen, and weren't tested against others. For this record DFT relaxed all but the 64 held atoms of the slab's 158 (Ge₂₇Si₈₅H₄₆), in a periodic cell of 15.53 by 15.53 Å at 90° (2.41 nm²) that is 27.5 Å high.", "dft": "Plane-wave PAW DFT in our DFT code, with a cutoff of 510 eV (around which the plane waves fade out), the single k-point (0.25, 0.25), Gaussian smearing of 0.02 eV and a dipole correction. Each gas is one molecule in a box, at the same cutoff. Structures were converged on r²SCAN+rVV10's own forces, to 0.03 eV/Å unless a doubt says otherwise, by our optimiser, in which a learned potential only chooses the next point. Each energy is then a single point with a search for lower electronic states, magnetic ones included. The values in HSE06-D3(BJ), rev-vdW-DF2 and RPBE are such single points on r²SCAN+rVV10's structures, and not those methods' own minima or saddles. RPBE has no dispersion term, so can put a state that dispersion binds, as it does a large adsorbed molecule, far too high.", "search": "Paths were searched with the potential PET-MAD (PET-MAD-S 1.6, learned from r²SCAN without spin), with D3(BJ) added. From 2 choices of reacting atoms it relaxed 123 poses with the bonds half made, tried to climb from 23 of them to saddles, and drove the bonds from 10 other starts, and found 17 paths, repeats included. 4 of the lowest paths were then tried in DFT. The record gives one that runs downhill from the gas if there is one, and otherwise the lowest, preferring those without side reactions. Each saddle has a negative curvature in DFT, and was followed down on both sides. A lower path, or another reaction altogether, may exist. Any barrier between the gas and the path's start wasn't searched for in DFT.", "clusters": "A value “on a cluster” is the slab's in HSE06-D3(BJ), plus the named method's less HSE06-D3(BJ)'s on H18GeSi10, which is cut from each structure around the reacting atoms, with H on its 12 cut bonds. A gas is its own cluster. Those runs are our DFT code's, all-electron and scalar-relativistic, with the functionals in x2c-TZVPPall with added diffuse functions, and with no counterpoise correction. CCSD(T) is on restricted Hartree–Fock orbitals, with a frozen core and frozen natural orbitals, in x2c-TZVPPall, and MP2 adds the step to x2c-QZVPPall with diffuse functions, without extrapolating. Whatever the cluster leaves out, such as most of a molecule's binding by dispersion, stays the hybrid's. As a test of the cut, the change from r²SCAN+rVV10 to HSE06-D3(BJ) in the barrier differs by 0.06 eV between cluster and slab, or 14% of that value.", "zero_point_terms": "They are harmonic, from the vibrations of 14 atoms at and around the reacting bonds, with all the others held. Each is for r²SCAN+rVV10's own states, and needn't suit a method whose value is between others.", "warnings": "The optimiser's points go through the program's interface for dynamics, which can warn of a trajectory's energy whenever the search jumps to an unrelated structure. A real change of electronic state at a given structure shows against its single point, and is then listed as a doubt."}, "known_errors": ["This sort of step missed our check against measurements. Against 3 measured activation energies of hydrides' and HCl's sticking on Si(001) and Ge(001), with zero-point terms added and the lowest of our mechanisms for each, r²SCAN+rVV10 was off by 0.33 eV on average (98% of their mean size), and too low in each. On the same structures the error was 0.26 eV (77%) in HSE06-D3(BJ), 0.21 eV (62%) in rev-vdW-DF2, 0.19 eV (57%) in RPBE. An apparent activation energy of sticking is only a rough measure of the saddle's energy from the gas.", "In 94 random steps of this kind, a second search with two to four times the tries found a path more than 0.1 eV lower, or one with no barrier, in 6, where barriers averaged 1.0 eV. Six slower ones hadn't ended, and neither search can find a mechanism that wasn't among its routes.", "On our structures, mostly of non-metals, VASP's single points repeated 133 of r²SCAN+rVV10's barriers to 0.008 eV on average (1% of their mean size), and 159 reaction energies to 0.012 eV (1%). A finer k-mesh moved such values by under 0.01 eV on average (under 1%), and by 0.17 eV at most.", "Energies are electronic ones, extrapolated to no smearing, with no zero-point, thermal or entropy terms and no spin–orbit coupling. They hold for this slab and coverage, and the slab's size wasn't varied for this case."], "reacting_bonds": {"site_and_mechanism": "SiH₃ goes to a surface Si atom and SiH₃ to the other", "bonds_to_form": ["Si159–Si11", "Si160–Si12"], "bonds_to_break": ["Si159–Si160"]}, "outcome": "One saddle was found on the path.", "values": [{"quantity": "barrier", "definition": "The energy of the saddle less that of the adsorbed complex. The path itself starts 0.03 eV above the latter, and no barrier between those two was calculated.", "eV": {"r²SCAN+rVV10": 0.42, "CCSD(T) on a cluster": 0.47, "HSE06-D3(BJ)": 0.36, "rev-vdW-DF2": 0.39, "RPBE": 0.67, "ωB97M-V on a cluster": 0.42}, "agreement": "The slab's 3 methods with dispersion span 0.06 eV, or 14% of r²SCAN+rVV10's value.", "zero_point_term_to_add_eV": {"r²SCAN+rVV10": 0.0}}, {"quantity": "saddle's energy from the gas", "definition": "The energy of the saddle less that of the reactants apart. It's negative where the saddle lies below the gas's level.", "eV": {"r²SCAN+rVV10": -0.02, "CCSD(T) on a cluster": 0.04, "HSE06-D3(BJ)": -0.27, "rev-vdW-DF2": -0.02, "RPBE": 0.82, "ωB97M-V on a cluster": -0.14}, "agreement": "The slab's 3 methods with dispersion agree on the sign, and span 0.25 eV.", "zero_point_term_to_add_eV": {"r²SCAN+rVV10": 0.03}}, {"quantity": "reverse barrier", "definition": "The energy of the saddle less that of the path's end.", "eV": {"r²SCAN+rVV10": 2.66, "CCSD(T) on a cluster": 2.78, "HSE06-D3(BJ)": 2.6, "rev-vdW-DF2": 2.46, "RPBE": 2.71, "ωB97M-V on a cluster": 2.64}, "agreement": "The slab's 3 methods with dispersion span 0.20 eV, or 8% of r²SCAN+rVV10's value.", "zero_point_term_to_add_eV": {"r²SCAN+rVV10": -0.01}}, {"quantity": "largest rise", "definition": "Each method's own largest rise from one state to a later one, between the reactants and the products, among the states that it calculated. In r²SCAN+rVV10 it's from the adsorbed complex to the saddle.", "eV": {"r²SCAN+rVV10": 0.42, "CCSD(T) on a cluster": 0.47, "HSE06-D3(BJ)": 0.36, "rev-vdW-DF2": 0.39, "RPBE": 0.82, "ωB97M-V on a cluster": 0.42}, "agreement": "The slab's 3 methods with dispersion span 0.06 eV, or 14% of r²SCAN+rVV10's value.", "zero_point_term_to_add_eV": {"r²SCAN+rVV10": 0.0}}, {"quantity": "adsorption energy", "definition": "The energy of the adsorbed complex less that of the reactants apart. It's negative where the gas binds, before it reacts. Only places near the reacting sites were searched.", "eV": {"r²SCAN+rVV10": -0.44, "CCSD(T) on a cluster": -0.43, "HSE06-D3(BJ)": -0.63, "rev-vdW-DF2": -0.41, "RPBE": 0.15, "ωB97M-V on a cluster": -0.56}, "agreement": "The slab's 3 methods with dispersion agree on the sign, and span 0.22 eV, or 50% of r²SCAN+rVV10's value. RPBE, without dispersion, has the opposite sign to r²SCAN+rVV10.", "zero_point_term_to_add_eV": {"r²SCAN+rVV10": 0.03}}, {"quantity": "reaction energy", "definition": "The energy of the path's end less that of the reactants apart. It's negative where the step releases energy. The product is the minimum in which this path ends, and may not be the lowest.", "eV": {"r²SCAN+rVV10": -2.67, "CCSD(T) on a cluster": -2.74, "HSE06-D3(BJ)": -2.87, "rev-vdW-DF2": -2.48, "RPBE": -1.89, "ωB97M-V on a cluster": -2.79}, "agreement": "The slab's 3 methods with dispersion agree on the sign, and span 0.39 eV, or 15% of r²SCAN+rVV10's value. RPBE, without dispersion, has the same sign as r²SCAN+rVV10.", "zero_point_term_to_add_eV": {"r²SCAN+rVV10": 0.04}}], "rate_constants": {"about": "log₁₀ of rates in s⁻¹ over one saddle at one site, by harmonic transition-state theory. Each takes its method's energies, and r²SCAN+rVV10's quantum vibrations of the atoms that the zero-point terms cover, with those under 50 cm⁻¹ raised to that. The spread is that of the methods with dispersion. It isn't the whole error, since tunnelling, other paths, anharmonic motion and the other atoms' entropy are left out. None is given where a barrier is too low for the theory, or from a molecule that the method binds by under 3kT. They haven't been checked against measurements, and aren't rates of growth or etching.", "tables": [{"of": "From the gas over the saddle. It's for a free site and an ideal gas at 1 Torr, and holds while adsorbed molecules mostly desorb again. None is given where they would mostly fill the site.", "rates": [{"celsius": 400, "log10_per_second": {"r²SCAN+rVV10": 1.0, "CCSD(T) on a cluster": 0.6, "HSE06-D3(BJ)": 2.9, "rev-vdW-DF2": 1.1, "RPBE": -5.2, "ωB97M-V on a cluster": 2.0}, "spread_in_decades": 2.3}, {"celsius": 600, "log10_per_second": {"r²SCAN+rVV10": 1.2, "CCSD(T) on a cluster": 0.9, "HSE06-D3(BJ)": 2.7, "rev-vdW-DF2": 1.2, "RPBE": -3.6, "ωB97M-V on a cluster": 2.0}, "spread_in_decades": 1.8}, {"celsius": 800, "log10_per_second": {"r²SCAN+rVV10": 1.4, "CCSD(T) on a cluster": 1.1, "HSE06-D3(BJ)": 2.6, "rev-vdW-DF2": 1.4, "RPBE": -2.6, "ωB97M-V on a cluster": 2.0}, "spread_in_decades": 1.5}, {"celsius": 1000, "log10_per_second": {"r²SCAN+rVV10": 1.5, "CCSD(T) on a cluster": 1.3, "HSE06-D3(BJ)": 2.5, "rev-vdW-DF2": 1.5, "RPBE": -1.8, "ωB97M-V on a cluster": 2.0}, "spread_in_decades": 1.2}]}, {"of": "From the adsorbed complex over the saddle. The molecule can desorb instead, so this doesn't rank gases by how readily they react.", "rates": [{"celsius": 400, "log10_per_second": {"r²SCAN+rVV10": 9.0, "CCSD(T) on a cluster": 8.7, "HSE06-D3(BJ)": 9.5, "rev-vdW-DF2": 9.2, "RPBE": null, "ωB97M-V on a cluster": 9.0}, "spread_in_decades": 0.8}, {"celsius": 600, "log10_per_second": {"r²SCAN+rVV10": 9.8, "CCSD(T) on a cluster": 9.5, "HSE06-D3(BJ)": 10.1, "rev-vdW-DF2": 9.9, "RPBE": null, "ωB97M-V on a cluster": 9.8}, "spread_in_decades": 0.6}, {"celsius": 800, "log10_per_second": {"r²SCAN+rVV10": 10.2, "CCSD(T) on a cluster": 10.0, "HSE06-D3(BJ)": 10.5, "rev-vdW-DF2": 10.4, "RPBE": null, "ωB97M-V on a cluster": 10.2}, "spread_in_decades": 0.5}, {"celsius": 1000, "log10_per_second": {"r²SCAN+rVV10": 10.5, "CCSD(T) on a cluster": 10.4, "HSE06-D3(BJ)": 10.8, "rev-vdW-DF2": 10.7, "RPBE": null, "ωB97M-V on a cluster": 10.5}, "spread_in_decades": 0.4}]}, {"of": "Backwards from the path's end over the saddle.", "rates": [{"celsius": 400, "log10_per_second": {"r²SCAN+rVV10": -8.0, "CCSD(T) on a cluster": -8.9, "HSE06-D3(BJ)": -7.6, "rev-vdW-DF2": -6.5, "RPBE": -8.4, "ωB97M-V on a cluster": -7.9}, "spread_in_decades": 2.4}, {"celsius": 600, "log10_per_second": {"r²SCAN+rVV10": -3.5, "CCSD(T) on a cluster": -4.2, "HSE06-D3(BJ)": -3.1, "rev-vdW-DF2": -2.3, "RPBE": -3.8, "ωB97M-V on a cluster": -3.4}, "spread_in_decades": 1.9}, {"celsius": 800, "log10_per_second": {"r²SCAN+rVV10": -0.6, "CCSD(T) on a cluster": -1.2, "HSE06-D3(BJ)": -0.3, "rev-vdW-DF2": 0.3, "RPBE": -0.9, "ωB97M-V on a cluster": -0.6}, "spread_in_decades": 1.5}, {"celsius": 1000, "log10_per_second": {"r²SCAN+rVV10": 1.3, "CCSD(T) on a cluster": 0.9, "HSE06-D3(BJ)": 1.6, "rev-vdW-DF2": 2.1, "RPBE": 1.1, "ωB97M-V on a cluster": 1.4}, "spread_in_decades": 1.2}]}]}, "states": {"about": "All of these are r²SCAN+rVV10's, unless a key names another method. An atom's number is its place in the cell, and a bonded neighbour is any atom within about 1.3 times the sum of the covalent radii, which at a saddle can be a mere contact. Energies count from the surface before the step, with any arriving gas far away. An imaginary wavenumber is from DFT's curvature along a direction that the optimiser's model gave, so its size is a lower limit. Stiff vibrations are the harmonic ones above 1300 cm⁻¹, of the atoms around the reacting bonds alone. Bader's charges are left out where their basins were doubtful, and on a slab with covalent bonds between like atoms, where their signs can mislead. Löwdin's are on another scale, and are too positive by the electrons that their orbitals miss, as their mean shows. A slab's gap and edges are those of the whole thin slab at its k-points, surface states and underside included, so they aren't the material's own. Those points omit Γ, so they can overstate even the slab's gap, and serve only to compare states. Where a molecule has no bound empty level, its LUMO is a state of its box. The dipole is the whole cell's, and is positive where its positive end is on top.", "in_order": [{"state": "the surface before the step", "is": "a minimum", "bonded_neighbours_Å": {"Si11": "Si12 2.29, Si27 2.37, Ge23 2.42", "Si12": "Si11 2.29, Si24 2.33, Si28 2.33"}, "loewdin_charges_e": {"Si11": -0.11, "Si12": 0.2, "mean of all atoms": 0.04}, "gap_eV": {"r²SCAN+rVV10": 1.15, "HSE06-D3(BJ)": 1.52}, "band_edges_from_the_vacuum_eV": {"r²SCAN+rVV10": {"highest_filled": -5.1, "lowest_empty": -3.95}, "HSE06-D3(BJ)": {"highest_filled": -5.27, "lowest_empty": -3.75}}, "dipole_e_Å": 0.15}, {"state": "the arriving gas", "is": "a molecule of Si₂H₆", "lengths_Å": {"Si159–Si160": 2.34}, "stiff_vibrations_per_cm": [2209, 2214, 2215, 2216, 2224, 2225], "bonded_neighbours_Å": {"Si159": "H164 1.48, H165 1.48, H166 1.48, Si160 2.34", "Si160": "H163 1.48, H162 1.48, H161 1.48, Si159 2.34"}, "loewdin_charges_e": {"Si159": 0.4, "Si160": 0.4, "mean of all atoms": 0.05}, "homo_lumo_gap_eV": {"r²SCAN+rVV10": 7.19, "HSE06-D3(BJ)": 7.45}}, {"state": "the adsorbed complex", "is": "a minimum off the path, the lowest that was found with the gas whole, which may lie at another site", "energy_eV": -0.44, "lengths_Å": {"Si159–Si160": 2.34, "H166–Si12": 1.78, "Si159–Si12": 2.96}, "stiff_vibrations_per_cm": [1779, 2177, 2193, 2242, 2254, 2258], "bonded_neighbours_Å": {"Si12": "H166 1.78, Si28 2.35, Si24 2.36, Si11 2.38", "Si159": "H164 1.48, H165 1.49, H166 1.56, Si160 2.34", "Si160": "H162 1.48, H163 1.48, H161 1.49, Si159 2.34", "H166": "Si159 1.56, Si12 1.78"}, "loewdin_charges_e": {"Si12": 0.24, "Si159": 0.49, "Si160": 0.41, "H166": -0.07, "mean of all atoms": 0.04}, "gap_eV": {"r²SCAN+rVV10": 1.55, "HSE06-D3(BJ)": 1.98}, "dipole_e_Å": 0.49, "other_bonds_since_the_reactants": "Si12–H166 formed"}, {"state": "the path's start", "is": "a minimum", "energy_eV": -0.41, "lengths_Å": {"Si159–Si11": 4.08, "Si160–Si12": 3.13, "Si159–Si160": 2.34}, "other_bonds_since_the_reactants": "Si12–H163 formed"}, {"state": "the saddle", "is": "a saddle", "energy_eV": -0.02, "lengths_Å": {"Si159–Si11": 3.3, "Si160–Si12": 2.83, "Si159–Si160": 2.45}, "angles_deg": {"Si160–Si159–Si11": 110, "Si159–Si160–Si12": 63}, "imaginary_wavenumber_per_cm": 125, "stiff_vibrations_per_cm": [2096, 2200, 2225, 2231, 2242, 2274], "bonded_neighbours_Å": {"Si11": "Si27 2.38, Si12 2.40, Ge23 2.43", "Si12": "Si28 2.37, Si24 2.37, Si11 2.40, Si159 2.79, Si160 2.83", "Si159": "H166 1.47, H165 1.48, H164 1.50, Si160 2.45, Si12 2.79", "Si160": "H163 1.48, H161 1.48, H162 1.48, Si159 2.45, Si12 2.83"}, "loewdin_charges_e": {"Si11": -0.16, "Si12": 0.17, "Si159": 0.45, "Si160": 0.43, "mean of all atoms": 0.04}, "gap_eV": {"r²SCAN+rVV10": 1.27, "HSE06-D3(BJ)": 1.7}, "dipole_e_Å": 0.35}, {"state": "the path's end", "is": "a minimum", "energy_eV": -2.67, "lengths_Å": {"Si159–Si11": 2.34, "Si160–Si12": 2.34, "Si159–Si160": 4.11}, "stiff_vibrations_per_cm": [2195, 2197, 2204, 2206, 2210, 2213], "bonded_neighbours_Å": {"Si11": "Si159 2.34, Si27 2.35, Si12 2.41, Ge23 2.40", "Si12": "Si160 2.34, Si24 2.37, Si28 2.37, Si11 2.41", "Si159": "H166 1.49, H164 1.49, H165 1.49, Si11 2.34", "Si160": "H161 1.49, H163 1.49, H162 1.49, Si12 2.34"}, "loewdin_charges_e": {"Si11": 0.03, "Si12": 0.01, "Si159": 0.4, "Si160": 0.4, "mean of all atoms": 0.04}, "gap_eV": {"r²SCAN+rVV10": 1.92, "HSE06-D3(BJ)": 2.36}, "dipole_e_Å": 0.19}]}, "structures": {"about": "Positions in Å of the reacting groups and the atoms that hold them, with the vacuum along +z. The slab is periodic in its plane, so two bonded atoms may be printed a cell apart. The minima and saddles are r²SCAN+rVV10's.", "the path's start": "Si11 8.38 7.82 15.42; Si12 10.65 7.77 14.75; Ge23 7.90 5.94 13.94; Si24 11.52 5.78 13.83; Si27 7.95 9.63 13.92; Si28 11.54 9.74 13.83; Si159 10.43 9.36 18.60; Si160 12.19 8.41 17.40; H161 13.11 9.35 16.71; H162 12.97 7.42 18.18; H163 11.60 7.52 16.28; H164 11.05 10.23 19.63; H165 9.54 10.15 17.73; H166 9.68 8.26 19.26", "the saddle": "Si11 8.32 7.82 15.38; Si12 10.65 7.78 14.83; Ge23 7.89 5.92 13.92; Si24 11.49 5.79 13.86; Si27 7.95 9.65 13.90; Si28 11.52 9.75 13.82; Si159 10.74 8.00 17.61; Si160 12.93 7.87 16.51; H161 13.41 9.19 16.99; H162 13.40 6.75 17.37; H163 13.44 7.65 15.14; H164 11.67 8.16 18.78; H165 9.97 9.26 17.52; H166 10.01 6.74 17.82", "the path's end": "Si11 8.54 7.82 15.11; Si12 10.95 7.77 15.07; Ge23 7.89 5.86 13.90; Si24 11.52 5.82 13.86; Si27 7.93 9.72 13.85; Si28 11.54 9.71 13.85; Si159 7.68 7.89 17.28; Si160 11.79 7.73 17.25; H161 11.57 9.03 17.94; H162 11.11 6.66 18.03; H163 13.25 7.44 17.23; H164 8.39 8.92 18.09; H165 6.24 8.24 17.23; H166 7.83 6.58 17.95"}, "run_times": ["relaxations with the learned potential PET-MAD and D3(BJ) (158 atoms): 89 s on 8 vCPUs (AMD EPYC).", "search for the step's paths with the learned potential PET-MAD and D3(BJ) (166 atoms): 5,123 s on 16 vCPUs (AMD EPYC).", "r²SCAN+rVV10 relaxation in our DFT code, with the learned potential PET-MAD choosing the steps, 4 runs (158 to 166 atoms): 81 to 301 s each on 16 vCPUs (AMD EPYC).", "r²SCAN+rVV10 single point in our DFT code, with a search for lower electronic states, 7 runs (158 to 166 atoms): 125 to 263 s each on 16 vCPUs (AMD EPYC).", "r²SCAN+rVV10 relaxation of a molecule in our DFT code, with the learned potential PET-MAD choosing the steps (8 atoms): 16 s on 8 vCPUs (AMD EPYC).", "r²SCAN+rVV10 single point of a molecule in our DFT code, with a search for lower electronic states (8 atoms): 25 s on 8 vCPUs (AMD EPYC).", "r²SCAN+rVV10 search for saddles and their ends in our DFT code, with the learned potential PET-MAD choosing the steps (166 atoms): 1,550 s on 16 vCPUs (AMD EPYC).", "rev-vdW-DF2 single point of a molecule in our DFT code, with a search for lower electronic states (8 atoms): 11 s on 8 vCPUs (AMD EPYC).", "RPBE single point of a molecule in our DFT code, with a search for lower electronic states (8 atoms): 6 s on 8 vCPUs (AMD EPYC).", "HSE06-D3(BJ) single point of a molecule in our DFT code, with a search for lower electronic states (8 atoms): 13 s on 8 vCPUs (AMD EPYC).", "rev-vdW-DF2 single point in our DFT code, with a search for lower electronic states (158 atoms): 131 s on 16 vCPUs (AMD EPYC).", "RPBE single point in our DFT code, with a search for lower electronic states (158 atoms): 102 s on 16 vCPUs (AMD EPYC).", "HSE06-D3(BJ) single point in our DFT code, with a search for lower electronic states (158 atoms): 23 s on one H200.", "rev-vdW-DF2 single points on 3 structures in our DFT code, with a search for lower electronic states (166 atoms): 436 s on 16 vCPUs (AMD EPYC).", "RPBE single points on 3 structures in our DFT code, with a search for lower electronic states (166 atoms): 267 s on 16 vCPUs (AMD EPYC).", "HSE06-D3(BJ) single points on 3 structures in our DFT code, with a search for lower electronic states (166 atoms): 76 s on one H200.", "r²SCAN+rVV10 force constants by finite differences in our DFT code, 4 runs (158 to 166 atoms): 801 to 1,799 s each on 16 vCPUs (AMD EPYC).", "r²SCAN+rVV10 force constants by finite differences in our DFT code (8 atoms): 80 s on 8 vCPUs (AMD EPYC).", "single points of a molecule or a capped cluster in HSE06-D3(BJ), ωB97M-V, r²SCAN+rVV10, in a triple-zeta basis, in our DFT code, 5 runs (8 to 29 atoms): 5 to 71 s each on 8 vCPUs (AMD EPYC, Intel Xeon).", "CCSD(T) of a molecule or a capped cluster in a triple-zeta basis, with MP2 in a quadruple-zeta one, in our DFT code, 4 runs (21 to 29 atoms): 112 to 356 s each on 32 vCPUs (AMD EPYC, Intel Xeon).", "CCSD(T) of a molecule or a capped cluster in a triple-zeta basis, with MP2 in a quadruple-zeta one, in our DFT code (8 atoms): 6 s on 8 vCPUs (AMD EPYC)."]}